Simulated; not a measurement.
{"formula": "K2AcSbTe4", "space_group": "P2/m", "property": "band gap", "method": {"name": "HSE06, without phonons or spin–orbit coupling, but for the values that name the coupling", "program": "dft", "known_error": "In our tests on 150 semiconductors to which it gave 1 to 4 eV, HSE06 missed the measured gap by 0.3 eV on average, and was up to about 1 eV too narrow in ionic ones."}, "notes": ["The change that spin–orbit coupling makes to the gap is from HSE06 made self-consistent with it.", "In our tests on 16 gaps under 4 eV, HSE06 with the coupling was 0.2 eV narrower than measured on average, and it can be 1 eV narrower in an ionic crystal.", "Coordinates of k are in the reciprocal axes of the conventional cell."], "values": {"band_gap_eV": 1.63, "gap_type": "indirect", "valence_top_at": "zone-boundary point k = (0, 0.5, 0)", "conduction_bottom_at": "zone-boundary point k = (0.5, 0, 0)", "least_direct_gap_eV": 1.9, "least_direct_gap_at": "zone-boundary point k = (0.5, 0, 0)", "band_gap_with_spin_orbit_eV": 1.49, "least_direct_gap_with_spin_orbit_eV": 1.69}, "structure": {"cell": {"a": 8.08, "b": 4.645, "c": 8.559, "beta": 108.24}, "sites": [["K", "1a", 0, 0, 0], ["K", "1e", 0.5, 0.5, 0], ["Ac", "1f", 0, 0.5, 0.5], ["Sb", "1g", 0.5, 0, 0.5], ["Te", "2m", 0.2583, 0, 0.723], ["Te", "2n", 0.2788, 0.5, 0.2868]], "relaxed_in": "r²SCAN+rVV10", "starting_structure": "a calculated one from the Alexandria database"}, "ground_state": {"method": "r²SCAN+rVV10", "program": "dft", "energy_above_hull_meV_per_atom": 29, "band_gap_eV": 1.38, "band_gap_with_spin_orbit_eV": 1.21, "magnetic_order": "none"}, "run_times": {"this_property": ["HSE06 single point with band energies (8 atoms, 54 k-points, bands at 9 k-points): 40 s on 32 vCPUs (Intel Xeon).", "HSE06 single point with band energies (8 atoms, 12 k-points, bands at 1 k-point): 11 s on 16 vCPUs (Intel Xeon).", "HSE06+SOC single point with band energies (8 atoms, 12 k-points, bands at 1 k-point): 3.0 min on 32 vCPUs (Intel Xeon).", "Together these used 2.0 vCPU-hours."]}}